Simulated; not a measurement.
{"title": "On bare α-Al₂O₃(0001), GeCl₄ converts the oxide: one Al atom leaves with Cl ligands, and the rest of the reagent stays", "sort": "conversion", "process": "A model of a step in thermal atomic layer etching. Materials and reagents are varied systematically, so this pair needn't be a known or workable etch.", "surface": "bare α-Al₂O₃(0001). The reacting atom is one of the top Al atoms, chosen for its low coordination. It starts with 3 O as neighbours.", "notation": "Each energy is that of its equation's right side less the left, so it's negative where energy is released. What isn't in square brackets is a gas.", "series": [{"series": "On oxides, GeCl₄ converts the oxide: a metal atom leaves with Cl ligands, and the rest of the reagent stays", "what_changes": "the surface", "here": "bare α-Al₂O₃(0001)"}, {"series": "On bare α-Al₂O₃(0001), a reagent converts the oxide: one Al atom leaves with Cl ligands, and the rest of the reagent stays", "what_changes": "the reagent", "here": "GeCl₄"}, {"series": "On bare α-Al₂O₃(0001), MCl₄ converts the oxide: one Al atom leaves with Cl ligands, and the rest of the reagent stays", "what_changes": "the central atom M", "here": "Ge"}], "method": {"slab": "The slab was cut from the bulk crystal, with 4 Al–O₃–Al layers, of which the lowest is held. Its back is bare and relaxed. For this record DFT relaxed all but the 35 held atoms of the slab's 140 (Al₅₆O₈₄), in a periodic cell of 12.58 by 12.58 Å at 120° (1.37 nm²) that is 27.5 Å high.", "dft": "Plane-wave PAW DFT in our DFT code, with a cutoff of 570 eV (around which the plane waves fade out), the Γ point alone, Gaussian smearing of 0.02 eV and a dipole correction. Each gas is one molecule in a box, at the same cutoff. Structures were converged on r²SCAN+rVV10's own forces, to 0.03 eV/Å unless a doubt says otherwise, by our optimiser, in which a learned potential only chooses the next point. Each energy is then a single point with a search for lower electronic states, magnetic ones included. The values in HSE06-D3(BJ), rev-vdW-DF2, RPBE and ωB97M-V are such single points on r²SCAN+rVV10's structures, and not those methods' own minima or saddles. RPBE has no dispersion term, so can put a state that dispersion binds, as it does a large adsorbed molecule, far too high.", "search": "Each changed surface was searched with the potential PET-MAD-S 1.6, learned from r²SCAN without spin, with D3(BJ) added, in 432 relaxations from random starts, short hot dynamics, ligands placed anew and hops of anions. Only forms in which every ligand is whole and bonded to some metal atom or the new centre, and no other metal atom has moved by over 1.6 Å, were counted. Those counts include a deeper search, from new starts and with more moves of anions, for the surface with 1 Ge in place of its Al atom, and 1 Cl adsorbed. Molecules' shapes and spins were searched with the learned potential OrbMol-v2. DFT relaxed the lowest one or few of each, and its own lowest is given. A lower form may exist."}, "known_errors": ["This sort of step hasn't been checked against measurements on surfaces.", "A search with twice the effort and another seed led DFT to a form of one of the changed surfaces over 0.1 eV lower in 11 of 46 repeated cases (by up to 1.33 eV). Those repeats were made without any deeper search. On halides, slabs with 1.5 to 2.1 times the atoms changed 12 cases' energies by 0.076 eV on average (2.1% of their mean size), and by at most 0.22. VASP, on the same structures and where it found the same total moments, changed 26 cases' energies by 0.035 eV on average (1.3% of their mean size), and by at most 0.18. A finer k-mesh changed 24 cases' energies by 0.007 eV on average (0.2% of their mean size), and by at most 0.08.", "With two or more ligands on the atom, one search alone can miss a far lower form. ", "Molecules and crystals passed our check of the changes between like cases, against measured or tabulated enthalpies, which include the vibrations that these energies lack. r²SCAN+rVV10's mean errors, with their shares of the enthalpies' mean size, were 0.17 eV (5%) for 19 sublimations of halides, 0.10 eV (9%) for 13 gaseous dimers and adducts, 0.31 eV (33%) for 9 gas reactions that each exchange two to four F for Cl (half of it from InF₃ alone) and 0.33 eV (35%) for 4 reactions that form gaseous acetylacetonates. In the first two groups its values mostly lie above the enthalpies. On r²SCAN+rVV10's structures the four shares were 4, 8, 50 and 52% in HSE06-D3(BJ); 11, 10, 39 and 46% in rev-vdW-DF2; 43, 42, 41 and 53% in RPBE; 4, 5, 35 and 24% in ωB97M-V.", "Energies are electronic ones, extrapolated to no smearing, with no zero-point, thermal or entropy terms and no spin–orbit coupling. They hold for this slab and coverage, and the slab's size wasn't varied for this case.", "These are differences between minima. No barrier was calculated, nor any decomposition of the ligands, and each gas is the one written molecule, though some would condense or form larger ones.", "A conversion counts from the free reagent and the bare surface, so it includes the binding of all that stays. The merely adsorbed reagent may lie far lower, so a negative value doesn't show that the oxide is etched."], "values": [{"quantity": "energy of the conversion", "definition": "[the starting surface] + GeCl₄ → [the surface with 1 Ge in place of its Al atom, and 1 Cl adsorbed] + AlCl₃", "eV": {"r²SCAN+rVV10": -0.37, "HSE06-D3(BJ)": -0.36, "rev-vdW-DF2": -0.24, "RPBE": -0.22, "ωB97M-V": -0.4}, "agreement": "The 4 methods with dispersion agree on the sign, and span 0.16 eV, or 43% of r²SCAN+rVV10's value. RPBE, without dispersion, has the same sign as r²SCAN+rVV10."}], "states": {"about": "All of these are r²SCAN+rVV10's, unless a key names another method. An atom's number is its place in the cell, and a bonded neighbour is any atom within about 1.3 times the sum of the covalent radii. A slab's gap and edges are those of the whole thin slab at its k-points, surface states and underside included, so they aren't the material's own. Where a molecule has no bound empty level, its LUMO is a state of its box. The dipole is the whole cell's, and is positive where its positive end is on top. Numbers differ from state to state. Positions are those of the reacting atom, its ligands and their bonded neighbours, or of the atoms around a vacancy, with the vacuum along +z.", "each": [{"state": "the starting surface", "formula": "Al₅₆O₈₄", "bonded_neighbours_Å": {"Al139": "O130 1.69, O126 1.69, O118 1.69"}, "bonds_that_tie_it_to_the_surface_Å": {"Al139": [1.69, 1.69, 1.69]}, "bader_charges_e": {"Al139": 2.55}, "gap_eV": {"r²SCAN+rVV10": 5.37, "HSE06-D3(BJ)": 6.18}, "band_edges_from_the_vacuum_eV": {"r²SCAN+rVV10": {"highest_filled": -6.65, "lowest_empty": -1.28}, "HSE06-D3(BJ)": {"highest_filled": -7.37, "lowest_empty": -1.19}}, "dipole_e_Å": 0.01, "positions_Å": "O118 10.56 3.56 12.62; O126 8.71 5.81 12.62; O130 7.69 3.08 12.62; Al139 8.98 4.15 12.76"}, {"state": "GeCl₄", "formula": "GeCl₄", "bonded_neighbours_Å": {"Ge1": "Cl5 2.11, Cl3 2.11, Cl4 2.11, Cl2 2.11"}, "bader_charges_e": {"Ge1": 1.98, "Cl5": -0.49}}, {"state": "the surface with 1 Ge in place of its Al atom, and 1 Cl adsorbed", "formula": "Al₅₅GeO₈₄Cl", "bonded_neighbours_Å": {"Ge140": "O118 1.74, O126 1.74, O130 1.74, Cl141 2.12"}, "bonds_that_tie_it_to_the_surface_Å": {"Ge140": [1.74, 1.74, 1.74]}, "ligands'_bonds_to_metal_atoms_Å": ["Cl: Cl141–Ge140 2.12"], "bader_charges_e": {"Ge140": 2.42, "Cl141": -0.55}, "gap_eV": {"r²SCAN+rVV10": 5.38, "HSE06-D3(BJ)": 6.22}, "band_edges_from_the_vacuum_eV": {"r²SCAN+rVV10": {"highest_filled": -6.97, "lowest_empty": -1.59}, "HSE06-D3(BJ)": {"highest_filled": -7.7, "lowest_empty": -1.49}}, "dipole_e_Å": -0.23, "positions_Å": "O118 10.51 3.58 12.61; O126 8.71 5.76 12.61; O130 7.72 3.11 12.61; Ge140 8.98 4.15 13.22; Cl141 8.98 4.15 15.33"}, {"state": "AlCl₃", "formula": "AlCl₃", "bonded_neighbours_Å": {"Al1": "Cl3 2.07, Cl2 2.07, Cl4 2.07"}, "bader_charges_e": {"Al1": 2.44, "Cl2": -0.81, "Cl3": -0.81, "Cl4": -0.81}, "homo_lumo_gap_eV": {"r²SCAN+rVV10": 6.52, "HSE06-D3(BJ)": 7.15}, "positions_Å": "Al1 7.82 7.93 7.70; Cl2 9.74 7.46 7.12; Cl3 6.27 7.79 6.35; Cl4 7.44 8.53 9.64"}]}, "run_times": ["r²SCAN+rVV10 relaxation in our DFT code, with the learned potential PET-MAD choosing the steps, 2 runs (140 to 141 atoms): 36 to 119 s each on 16 vCPUs (AMD EPYC, Intel Xeon).", "r²SCAN+rVV10 single point in our DFT code, with a search for lower electronic states, 2 runs (140 to 141 atoms): 47 to 199 s each on 16 vCPUs (AMD EPYC, Intel Xeon).", "search for low forms with the learned potential PET-MAD and D3(BJ), 4 runs (141 to 142 atoms): 1,200 to 5,005 s each on 16 vCPUs (AMD EPYC, Intel Xeon).", "search for low forms with the learned potential PET-MAD and D3(BJ) (140 atoms): 2,277 s on 32 vCPUs (Intel Xeon).", "rev-vdW-DF2 single point in our DFT code, with a search for lower electronic states, 2 runs (140 to 141 atoms): 32 to 40 s each on 16 vCPUs (AMD EPYC).", "RPBE single point in our DFT code, with a search for lower electronic states, 2 runs (140 to 141 atoms): 20 to 41 s each on 16 vCPUs (AMD EPYC, Intel Xeon).", "HSE06-D3(BJ) single point in our DFT code, with a search for lower electronic states (140 atoms): 16 s on one H200.", "ωB97M-V single point in our DFT code, with a search for lower electronic states (140 atoms): 20 s on one H200.", "search for a molecule's low forms with the learned potential OrbMol-v2, 2 runs (4 to 5 atoms): 9 to 10 s each on 8 vCPUs (AMD EPYC).", "r²SCAN+rVV10 relaxation of a molecule in our DFT code, with the learned potential OrbMol-v2 choosing the steps, 2 runs (4 to 5 atoms): 15 s each on 16 vCPUs (AMD EPYC).", "r²SCAN+rVV10 single point of a molecule in our DFT code, with a search for lower electronic states, 2 runs (4 to 5 atoms): 30 to 31 s each on 8 vCPUs (AMD EPYC).", "rev-vdW-DF2 single point of a molecule in our DFT code, with a search for lower electronic states, 2 runs (4 to 5 atoms): 21 to 22 s each on 8 vCPUs (AMD EPYC).", "RPBE single point of a molecule in our DFT code, with a search for lower electronic states, 2 runs (4 to 5 atoms): 10 to 11 s each on 8 vCPUs (AMD EPYC).", "HSE06-D3(BJ) single point of a molecule in our DFT code, with a search for lower electronic states (5 atoms): 8 s on one H200.", "ωB97M-V single point of a molecule in our DFT code, with a search for lower electronic states (5 atoms): 21 s on one H200.", "HSE06-D3(BJ) single point in our DFT code, with a search for lower electronic states (141 atoms): 422 s on 16 vCPUs (Intel Xeon Platinum 8488C).", "ωB97M-V single point in our DFT code, with a search for lower electronic states (141 atoms): 1,099 s on 16 vCPUs (AMD EPYC 9755).", "HSE06-D3(BJ) single point of a molecule in our DFT code, with a search for lower electronic states (4 atoms): 23 s on 8 vCPUs (AMD EPYC).", "ωB97M-V single point of a molecule in our DFT code, with a search for lower electronic states (4 atoms): 54 s on 8 vCPUs (AMD EPYC)."]}